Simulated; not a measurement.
{"formula": "AuAlSe2", "space_group": "P2_1/m", "property": "Mössbauer parameters", "of": {"nucleus": "197Au"}, "method": {"name": "r²SCAN+rVV10", "program": "dft", "known_error": "Those of linear gold(I) were 11 to 38% too small, and those of square-planar gold(III) up to 1.9 mm/s off, most of all where the measured one is near zero."}, "notes": ["Spin–orbit coupling is left out, which can move the gradients at and beside Au. In our tests it moved some heavy elements' by next to nothing, and Bi's in Bi₂Se₃ by over half."], "caution": "The crystal's structure or ground state is in some doubt; see the notes after the results.", "structure": {"cell": {"a": 7.669, "b": 3.783, "c": 7.954, "beta": 116.75}, "sites": [["Au", "2e", 0.1064, 0.25, 0.1155], ["Al", "2e", 0.5228, 0.25, 0.85], ["Se", "2e", 0.6961, 0.25, 0.1961], ["Se", "2e", 0.6949, 0.25, 0.6704]], "relaxed_in": "r²SCAN+rVV10", "starting_structure": "a calculated one from the Alexandria database"}, "values": {"sites": {"Au": {"isomer_shift_mm_per_s": null, "quadrupole_splitting_mm_per_s": 3.78, "Vzz_1e21_V_per_m2": 35.6, "asymmetry": 0.04, "Vzz_axis": "at 90° to its shortest bond (to Se)"}}}, "ground_state": {"method": "r²SCAN+rVV10", "program": "dft", "energy_above_hull_meV_per_atom": 90, "magnetic_order": "none"}, "notes_on_the_results": {"notes": ["The parameters are for atoms at rest. Velocities are for the γ ray of 77.3 keV. The splitting has the sign of eQVzz, for the ground level's tabulated quadrupole moment Q of +547 mb (Stone, IAEA, INDC(NDS)-0833, 2021).", "At Au the isomer shift comes out as +2.10 mm/s.", "By Löwdin's projections in the DFT code, Au's d orbitals hold 9.62 electrons, and dxy + dx²−y² − (dxz + dyz)/2 − dz² is −0.20, with z along the axis of Vzz. These counts move charge from anions to cations, so they compare only between sites with like neighbours, and to about 0.03 electron. A positive imbalance makes Vzz more positive, but uneven p orbitals, which aren't counted, often outweigh it.", "The isomer shift is against a source in Pt, from the density at the nucleus by a straight line that is fitted to the measured shifts of 12 sites. It misses those by nearly a fifth of their range, so the shift isn't given as a value.", "The remaining notes are on the crystal's structure and ground state.", "Another structure of this formula, one built by analogy with a form of AuAlTe₂, in space group Ibam, lies 89 meV per atom below the crystal."]}, "run_times": {"this_property": ["r²SCAN+rVV10 single point with electric field gradients (8 atoms, 1,980 k-points): 35 s on 16 vCPUs (Intel Xeon).", "r²SCAN+rVV10 single point with electric field gradients on a coarser k-mesh as a check (8 atoms, 936 k-points): 66 s on 4 vCPUs (Intel Xeon).", "r²SCAN+rVV10 single point (8 atoms, 462 k-points): 16 s on 16 vCPUs (Intel Xeon).", "Together these used 18 vCPU-minutes."]}}